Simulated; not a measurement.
{"formula": "C15H14O5", "space_group": "P2_1", "property": "relaxed structure and formation energy", "method": {"name": "r²SCAN+rVV10", "program": "dft", "known_error": "On molecular and organic crystals with hydrogen in our tests, none with a Hubbard U, it put 14 formation energies 0.1 eV per atom below their measured enthalpies, and made volumes 5% too small, on average. Its competing phases and elements may have used any of our builds. Put on one zero, their energies agreed within 0.13 meV per atom in nine of ten, but about one magnetic run in fifty ended in another state."}, "notes": ["The hull is built from a list of measured and predicted phases of these elements, in the same method. Most of those were relaxed by a learned potential and then loosely by DFT, which in a few left the potential's cell as it was.", "The formation energy leaves out zero-point energy, which matters with so much hydrogen.", "The cohesive energy is relative to free atoms, and not to free molecules.", "An organic compound can lie far above the hull and still keep, since its bonds change only over high barriers.", "The groups are judged by their atoms' distances, and leave out bonds to metals.", "A label such as C1 counts that element's sites, in the structure's order.", "The formation energy is relative to graphite, H₂ molecules and O₂ molecules.", "Our list of phases has no other structure of this formula, so none was compared.", "In a crystal of molecules, the gap in r²SCAN+rVV10 was typically 35 to 45% narrower than by G₀W₀ in our tests."], "values": {"formation_energy_eV_per_atom": -0.243, "energy_above_hull_meV_per_atom": 266, "cohesive_energy_eV_per_atom": 5.03, "band_gap_eV": 3.27, "gap_is_direct": true, "least_direct_gap_eV": 3.27, "density_g_per_cm3": 1.38, "volume_Å3_per_atom": 9.67, "magnetic_order": "none", "covalent_groups_of_non_metals_per_formula_unit": {"C15H14O5": 1}, "dimensions_of_bonding": 0, "is_polar": true, "nearest_neighbours_Å": {"C–H": 1.08, "C–O": 1.21, "C–C": 1.34}, "neighbours": {"C1, C5, C6, C9, C11 and C12": "1 H at 1.08 to 1.09 Å and 2 C at 1.34 to 1.46 Å (C–C–C 108 to 120°)", "C2": "2 C at 1.34 and 1.46 Å and 1 O at 1.37 Å", "C3": "1 H at 1.08 Å and 3 C (1 at 1.46, 1 at 1.50 and 1 at 1.56 Å)", "C4": "1 H at 1.08 Å, 1 O at 1.41 Å and 2 C at 1.50 and 1.52 Å", "C7 and C13": "2 O at 1.21 to 1.34 Å and 1 C at 1.46 to 1.48 Å", "C8": "3 C (2 at 1.39 and 1 at 1.49 Å)", "C10": "4 C at 1.48 to 1.56 Å", "C14 and C15": "3 H at 1.08 to 1.09 Å and 1 O at 1.44 Å", "H1, H2, H3, H4, H5, H6, H7, H8, H9, H10, H11, H12, H13 and H14": "1 C at 1.08 to 1.09 Å", "O1, O3 and O5": "2 C at 1.34 to 1.44 Å (107 to 115° apart)", "O2 and O4": "1 C at 1.21 to 1.22 Å"}, "lowest_mixture_of_other_formulas": [{"formula": "H2O", "space_group": "R-3", "share_of_atoms": 0.441, "formation_energy_eV_per_atom": -1.067, "structure_is_from": "the Materials Project"}, {"formula": "C", "share_of_atoms": 0.412}, {"formula": "CH4", "space_group": "I-43m", "share_of_atoms": 0.147, "formation_energy_eV_per_atom": -0.258, "structure_is_from": "the Materials Project"}], "energy_above_that_mixture_meV_per_atom": 266}, "structure": {"cell": {"a": 9.709, "b": 6.066, "c": 11.378, "beta": 101}, "sites": [["C", "2a", 0.0526, 0, 0.1993], ["C", "2a", 0.0755, 0.214, 0.1794], ["C", "2a", 0.0848, 0.4403, 0.8703], ["C", "2a", 0.1322, 0.6484, 0.9377], ["C", "2a", 0.1482, 0.6252, 0.6188], ["C", "2a", 0.1469, 0.7527, 0.5171], ["C", "2a", 0.1938, 0.354, 0.2323], ["C", "2a", 0.2034, 0.7091, 0.732], ["C", "2a", 0.2004, 0.9663, 0.5279], ["C", "2a", 0.2118, 0.574, 0.8422], ["C", "2a", 0.2549, 0.9243, 0.7424], ["C", "2a", 0.2543, 0.0518, 0.6408], ["C", "2a", 0.3458, 0.4631, 0.8938], ["C", "2a", 0.4225, 0.3565, 0.345], ["C", "2a", 0.4269, 0.8739, 0.1329], ["H", "2a", 0.1075, 0.2767, 0.9068], ["H", "2a", 0.1052, 0.4598, 0.6104], ["H", "2a", 0.1244, 0.8889, 0.2536], ["H", "2a", 0.1036, 0.6849, 0.4296], ["H", "2a", 0.1818, 0.6577, 0.031], ["H", "2a", 0.1997, 0.0659, 0.4489], ["H", "2a", 0.2975, 0.99, 0.8307], ["H", "2a", 0.2971, 0.2175, 0.6499], ["H", "2a", 0.3715, 0.8747, 0.2071], ["H", "2a", 0.3695, 0.9698, 0.0582], ["H", "2a", 0.4003, 0.4757, 0.4109], ["H", "2a", 0.443, 0.706, 0.1045], ["H", "2a", 0.4606, 0.4414, 0.2734], ["H", "2a", 0.4988, 0.2347, 0.386], ["O", "2a", 0.0292, 0.8115, 0.9015], ["O", "2a", 0.1979, 0.5526, 0.2208], ["O", "2a", 0.2978, 0.2343, 0.2959], ["O", "2a", 0.3664, 0.365, 0.989], ["O", "2a", 0.4401, 0.479, 0.8227]], "relaxed_in": "r²SCAN+rVV10", "before_relaxation": {"source": "a measured one from the Crystallography Open Database", "space_group": "P2_1", "cell": {"a": 9.829, "b": 6.117, "c": 11.641, "beta": 100.47}, "sites": [["C", "2a", 0.0556, 0, 0.2013], ["C", "2a", 0.0776, 0.2105, 0.1825], ["C", "2a", 0.0792, 0.4383, 0.868], ["C", "2a", 0.1259, 0.6443, 0.9334], ["C", "2a", 0.1486, 0.6136, 0.6216], ["C", "2a", 0.1503, 0.7377, 0.5224], ["C", "2a", 0.1934, 0.3526, 0.2344], ["C", "2a", 0.2005, 0.699, 0.7316], ["C", "2a", 0.203, 0.9476, 0.5318], ["C", "2a", 0.206, 0.5673, 0.8406], ["C", "2a", 0.2513, 0.9116, 0.7402], ["C", "2a", 0.2538, 0.0349, 0.641], ["C", "2a", 0.3376, 0.4574, 0.8924], ["C", "2a", 0.4148, 0.3537, 0.3524], ["C", "2a", 0.4347, 0.8727, 0.1298], ["H", "2a", 0.0917, 0.2961, 0.9072], ["H", "2a", 0.1126, 0.4727, 0.6147], ["H", "2a", 0.1154, 0.9076, 0.25], ["H", "2a", 0.1157, 0.6795, 0.4491], ["H", "2a", 0.1694, 0.6348, 0.016], ["H", "2a", 0.2045, 0.0301, 0.4649], ["H", "2a", 0.2841, 0.9716, 0.8134], ["H", "2a", 0.2894, 0.1761, 0.6476], ["H", "2a", 0.3777, 0.8752, 0.1885], ["H", "2a", 0.3896, 0.9516, 0.0622], ["H", "2a", 0.3912, 0.4629, 0.4047], ["H", "2a", 0.4495, 0.7241, 0.1085], ["H", "2a", 0.4534, 0.4231, 0.2917], ["H", "2a", 0.4814, 0.2547, 0.3948], ["O", "2a", 0.0253, 0.8087, 0.8976], ["O", "2a", 0.1998, 0.5466, 0.2196], ["O", "2a", 0.2918, 0.2341, 0.3013], ["O", "2a", 0.3561, 0.3604, 0.9849], ["O", "2a", 0.4333, 0.4744, 0.8248]]}}, "measured": ["Measured at 123 K: a = 9.829 Å, b = 6.117 Å, c = 11.641 Å and β = 100.47° (Lehner et al., Organic letters, 2017; COD 1547559). The relaxed volume is 4.4% smaller. In the measured cell, the relaxed fractional coordinates put every atom but H within 0.13 Å of its measured place, and every H within 0.27 Å. A measured place of H is often rough, above all where it was found with X-rays, which hardly see H and put it too near the atom that it is bonded to."], "notes_on_the_results": {"notes": ["DFT reaches this structure both by itself and after a learned potential has taken the relaxation's first steps. No distortion of lower symmetry was looked for, except any that an order of spins or orbitals brings, so the crystal may be unstable against one.", "The strongest bonds, judged by their lengths, form separate C₁₅H₁₄O₅ groups, and the shortest contact between those is H–O at 2.22 Å. Between atoms other than H it is C–O at 3.05 Å.", "No moments survive from a start with parallel spins.", "The band gap is direct, at Γ. The valence bands are as high at a point near k = (0.2, 0, −0.3), to within 0.01 eV. Here k is in the reciprocal axes of the conventional cell."]}, "run_times": {"relaxation_and_ground_state": ["The learned potential PET-MAD, first guess at the structure, which DFT may not use (68 atoms): 72 s on 4 vCPUs (AMD EPYC).", "r²SCAN+rVV10 single point, 2 runs (68 atoms, 18 k-points, spin-polarised): 14 to 33 s each on 16 vCPUs.", "r²SCAN+rVV10 relaxation, 3 runs (68 atoms): from 23 s (12 k-points, 13 steps) to 47 s (18 k-points, 14 steps) on 16 vCPUs, summing to 98 s.", "r²SCAN+rVV10 single point with band energies, 2 runs (68 atoms, 18 k-points): 15 s (bands at 18 k-points) and 22 s (bands at 48 k-points) on 16 vCPUs (AMD EPYC).", "Together these used 53 vCPU-minutes."]}}